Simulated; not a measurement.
{"formula": "Ba2ScO4", "space_group": "I4/mmm", "property": "orbital make-up of the electronic states", "method": {"name": "r²SCAN, with Löwdin's projections of the states", "program": "our DFT code", "known_error": "In our tests on 61 crystals, our DFT code and VASP agreed within 0.05 eV on a centre and 1 point on a share nine times in ten, but another choice of orbitals often changes a share by 10 to 60% of itself, and typically moves a centre by 0.1 eV, or by 0.3 for an early metal's d and 0.7 for a metal's p."}, "notes": ["Our DFT code projects the states on free atoms' orbitals, made orthogonal by Löwdin's method, and our own script averages over energy, so counts and shares are approximate.", "A shell's centre is the mean energy of the middle 80% of its filled states, over all its element's atoms, and its marks are the means around their 10% and 90% points. Its count includes its share of the bonds, so a formally empty shell has one too.", "What a shell has below the lowest energy that is counted, as in the 2s bands of N, O and F, is left out, so its count can be short.", "Energies are from the Fermi level, and states are counted down to −12 eV, or −17 for Ba 5p. A shell may have gaps between its marks, so its centre is a mean and needn't be a level. Weight in a distant band can pull a mark far out, and the centre too.", "Densities of states are of both spins, and are converged to about 5%, except beside narrow peaks and in dips. Those at the Fermi level are averaged over about 0.1 eV, so beside a steep edge they take in its tail.", "The rest of the states lies in shells that aren't named, such as most elements' outer s, or in no orbital, as between the atoms. Most metals' empty p shells aren't projected on, so their neighbours' counts and shares take in part of that weight.", "The empty d shell of Ba is projected on for the shares, and not for the counts.", "The d shells of Ba and Sc are wide enough to take in part of the neighbours' states, so their weight in the filled states and at the Fermi level can be too high.", "These states are calculated without spin–orbit coupling, which would split Ba 5p.", "The remaining notes are on the crystal's structure and ground state.", "Without a U, r²SCAN can turn an insulating oxide or halide with moments into a metal.", "r²SCAN can give a metal moments that are too large, or that the real one lacks, and can choose the wrong order."], "values": {"filled_shells": {"Ba 5p": {"electrons_per_atom": 5.9, "centre_eV": -10.53, "lower_mark_eV": -10.9, "upper_mark_eV": -9.8}, "Sc 3d": {"electrons_per_atom": 1.3, "centre_eV": -1.99, "lower_mark_eV": -3.8, "upper_mark_eV": -1.1}, "O 2p": {"electrons_per_atom": 5.1, "centre_eV": -1.35, "lower_mark_eV": -2.5, "upper_mark_eV": -0.4}}, "states_at_the_fermi_level_per_eV_per_atom": 0.62, "mean_states_per_eV_per_atom_in_ranges_from_the_fermi_level": {"−1.5 to 0 eV": 1.26, "−0.3 to 0 eV": 0.77, "0 to 0.3 eV": 0.43, "0 to 1.5 eV": 0.094}, "shares_at_the_fermi_level_percent": {"O 2p": 94, "Ba 5d": 3, "the rest": 3}, "states_at_the_fermi_level_per_eV_per_atom_of_its_element": {"Ba 5d": 0.061, "Sc 3d": 0.021, "O 2p": 1.02}}, "structure": {"cell": {"a": 4.175, "c": 13.335}, "sites": [["Ba", "4e", 0, 0, 0.3579], ["Sc", "2a", 0, 0, 0], ["O", "4c", 0, 0.5, 0], ["O", "4e", 0, 0, 0.1591]], "relaxed_in": "r²SCAN", "starting_structure": "a calculated one from the Open Quantum Materials Database"}, "ground_state": {"method": "r²SCAN", "program": "our DFT code", "energy_above_hull_meV_per_atom": 57, "magnetic_order": "ferromagnetic"}, "notes_on_the_results": {"notes": ["Within 1.5 eV of the Fermi level the density of states, per eV and atom and averaged over about 0.1 eV, is highest (1.74) at −1.30 eV. It stays above half of that from −1.58 to −0.28 eV. Within 1.5 eV of the Fermi level it is lowest (0.000) at the upper end of that range."]}, "run_times": {"this_property": ["Our DFT code, r²SCAN single point with density of states, 2 runs (7 atoms, 9×9×9 k-mesh, 17×17×17 k-mesh for the density of states, spin-polarised): 20 to 23 s each on 16 vCPUs (AMD EPYC).", "Of these, the runs added for the analysis of the shells (methods run: r²SCAN) used 6.1 vCPU-minutes.", "Of these, the runs added for the analysis of the Fermi level (methods run: r²SCAN) used 5.3 vCPU-minutes.", "A calculation may also rest on runs that weren't added for it."]}}